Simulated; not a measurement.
{"material": "AlN with La on 16.7% of the cation sites, with the dopants in quasi-random arrangement 3, stress-free", "wanted": "its permittivity, stiffness and piezoelectric constants", "series": ["AlN with 8 La on cation sites, in a cell of 48 formula units, stress-free: the dopants' arrangement changes", "AlN with 8 X on cation sites, in a cell of 48 formula units, with the dopants in quasi-random arrangement 3, stress-free: the element X changes", "AlN with n La on cation sites, in a cell of 48 formula units, with the dopants in quasi-random arrangement 3, stress-free: the number n changes"], "method": "Plane-wave PAW DFT in our DFT code, at 0 K, in a neutral periodic cell of 48 formula units, Al40La8N48, with a smooth cutoff centred at 570 eV (510 in HSE06). Structures were searched with the learned potential PET-MAD, and relaxed on the forces of r²SCAN+rVV10. The cations are in one fixed quasi-random arrangement. The cell's a and c are relaxed, and it keeps its hexagonal shape. Values in r²SCAN, PBEsol, LDA and HSE06 are each relaxed again in that functional, on its own lattice. Gaps are between the last filled and the first empty level on four k-points that include Γ, after a search for lower electronic states. Optical permittivities and Born charges are by perturbation theory, on k-points that our DFT code refines. The ions' harmonic response, the stiffness and the Berry phases are by finite differences on the k-point (¼, ¼, ¼), and in HSE06 on those four points.", "definitions": "Permittivities are relative and at fixed strain, stiffnesses are at fixed field, and piezoelectric constants are the proper ones. All are those of one domain, with no part from moving walls, hopping defects or a change of phase. Axis 3 is c, from a cation to the anion that it bonds along c, and the tensors are averaged about it. d33f = e33/C33 and e31f = e31 − e33·C13/C33 are a clamped film's, kt² = e33²/(e33² + ε₀·ε33·C33), and the sound speed is the longitudinal one at open circuit. The effective polar frequency is that at which one vibration with all the Born charges' strength would give the ions' part of the permittivity. The shifts are means along axis 3, for a field or a strain along it, and linearity is tested only there. Coordinations are Hoppe's effective ones.", "known_errors": ["Mean errors of r²SCAN+rVV10 against measurements at room temperature, with marks that were set beforehand: undoped wurtzites' stiffness, 5% on 15 values (mark 10%); undoped wurtzites' piezoelectric constants, 17% on 6 values (mark 20%); undoped wurtzites' static permittivity, 8% on 5 values (mark 15%); AlScN's stiffness, 5% on 14 values (mark 10%) and 8% on 6 changes with doping (mark 50%); AlScN's piezoelectric constants e, 10% on 11 values (mark 20%) and 22% on 2 changes with doping (mark 50%); AlScN's piezoelectric constants d, 13% on 7 values (mark 30%); d33 in wurtzite alloys other than AlScN, 57% on 4 values (mark 30%), which misses; their gain in d33, 37% on 6 changes with doping (mark 50%); AlN alloys' coupling, 36% on 7 values (mark 30%) and 65% on 2 changes with doping (mark 50%), which misses; AlN alloys' sound speed, 6% on 5 values (mark 7%) and 20% on 3 changes with doping (mark 50%); AlN alloys' static permittivity, 19% on 8 values (mark 20%); wurtzites' optical permittivity, 12% on 11 values (mark 10%) and 37% on 5 changes with doping (mark 50%), which misses.", "For AlN and its alloys alone, the sizes were off by these amounts: static permittivity −35 to +15% (9 values); constants e −13 to +24% (14 values); constants d −22 to +28% (9 values); coupling −4 to +94% (7 values); stiffness −16 to +14% (19 values); optical permittivity −6 to −3% (3 values).", "Most alloys' measured values are films' or resonators', and laboratories differ by up to about half, so that error may not all be the method's. Strained films, GaN's piezoelectric constants and hosts other than AlN, GaN and ZnO weren't checked against measurements.", "Against denser k-meshes, in three alloys, the semilocal permittivities, stiffnesses and e33 moved by 0.2% at most, and the shears' e by under 2%.", "In 8 polar cells VASP, along our DFT code's patterns of shifts, differed on average by 12.6% in the ions' part of ε33, 1.2% in e33 and 0.3% in C33.", "In 12 nitride alloys, the standard deviation between two or three quasi-random arrangements was 0 to 8% in e33, 1 to 12% in d33f and 0 to 5% in ε33."], "phases": {"wurtzite": {"static_permittivity_33": {"r²SCAN+rVV10": 13.01, "r²SCAN": 13.09, "PBEsol": 13.93, "LDA": 13.63, "HSE06": 12.79}, "static_permittivity_11": {"r²SCAN+rVV10": 11.67, "r²SCAN": 11.67, "PBEsol": 12.47, "LDA": 12.29, "HSE06": 11.35}, "optical_permittivity_33": {"r²SCAN+rVV10": 5.22, "r²SCAN": 5.19, "PBEsol": 5.74, "LDA": 5.66, "HSE06": 4.99}, "optical_permittivity_11": {"r²SCAN+rVV10": 5.19, "r²SCAN": 5.16, "PBEsol": 5.72, "LDA": 5.65, "HSE06": 4.96}, "e33_C_per_m2": {"r²SCAN+rVV10": 1.38, "r²SCAN": 1.34, "PBEsol": 1.49, "LDA": 1.54, "HSE06": 1.39}, "e31_C_per_m2": {"r²SCAN+rVV10": -0.59, "r²SCAN": -0.57, "PBEsol": -0.65, "LDA": -0.67, "HSE06": -0.6}, "e15_C_per_m2": {"r²SCAN+rVV10": -0.58, "r²SCAN": -0.55, "PBEsol": -0.61, "LDA": -0.65, "HSE06": -0.56}, "d33_pm_per_V": {"r²SCAN+rVV10": 6.8, "r²SCAN": 6.6, "PBEsol": 8.2, "LDA": 8.0, "HSE06": 7.0}, "d31_pm_per_V": {"r²SCAN+rVV10": -3.2, "r²SCAN": -3.1, "PBEsol": -3.9, "LDA": -3.8, "HSE06": -3.3}, "d15_pm_per_V": {"r²SCAN+rVV10": -7.5, "r²SCAN": -7.1, "PBEsol": -8.7, "LDA": -8.9, "HSE06": -7.2}, "d33f_pm_per_V": {"r²SCAN+rVV10": 4.59, "r²SCAN": 4.5, "PBEsol": 5.33, "LDA": 5.23, "HSE06": 4.68}, "e31f_C_per_m2": {"r²SCAN+rVV10": -1.07, "r²SCAN": -1.03, "PBEsol": -1.19, "LDA": -1.23, "HSE06": -1.09}, "thickness_coupling_kt2_percent": {"r²SCAN+rVV10": 5.2, "r²SCAN": 4.9, "PBEsol": 6.0, "LDA": 6.2, "HSE06": 5.4}, "C33_GPa": {"r²SCAN+rVV10": 300, "r²SCAN": 297, "PBEsol": 279, "LDA": 294, "HSE06": 297}, "C11_GPa": {"r²SCAN+rVV10": 278, "r²SCAN": 277, "PBEsol": 259, "LDA": 271, "HSE06": 278}, "C12_GPa": {"r²SCAN+rVV10": 128, "r²SCAN": 125, "PBEsol": 123, "LDA": 130, "HSE06": 126}, "C13_GPa": {"r²SCAN+rVV10": 103, "r²SCAN": 102, "PBEsol": 102, "LDA": 107, "HSE06": 104}, "C44_GPa": {"r²SCAN+rVV10": 77, "r²SCAN": 78, "PBEsol": 70, "LDA": 73, "HSE06": 78}, "sound_speed_along_c_km_per_s": {"r²SCAN+rVV10": 8.69, "r²SCAN": 8.66, "PBEsol": 8.43, "LDA": 8.55, "HSE06": 8.66}, "gap_eV": {"r²SCAN+rVV10": 2.66, "r²SCAN": 2.68, "PBEsol": 2.12, "LDA": 2.21, "HSE06": 3.47}, "lattice_constants_A": {"r²SCAN+rVV10": [3.246, 5.181], "r²SCAN": [3.252, 5.189], "PBEsol": [3.251, 5.176], "LDA": [3.225, 5.137], "HSE06": [3.249, 5.174]}, "what_explains_them_in_r²SCAN+rVV10": {"c_over_a": 1.596, "mean_u": 0.383, "least_and_most_buckling_of_a_column_A": [0.11, 0.78], "volume_per_cation_site_A3": 23.64, "density_g_per_cm3": 4.189, "by_element": {"Al": {"coordination": 3.9, "bond_A": 1.917, "bader_charge_e": 2.48, "born_charge_11_33_e": [2.61, 2.74], "shift_against_N_pm_per_MV_per_cm": 0.3, "shift_against_N_pm_per_percent_of_strain": 0.75}, "La": {"coordination": 4.1, "bond_A": 2.336, "bader_charge_e": 1.8, "born_charge_11_33_e": [3.88, 3.8], "shift_against_N_pm_per_MV_per_cm": 0.44, "shift_against_N_pm_per_percent_of_strain": 1.93}, "N": {"coordination": 3.5, "bond_A": 1.923, "bader_charge_e": -2.37, "born_charge_11_33_e": [-2.82, -2.91]}}, "largest_shear_stress_that_the_held_shape_leaves_GPa": 1.2, "effective_polar_frequency_11_33_per_cm": [510, 480], "ions'_part_of_the_permittivity_33": {"linear": 7.79, "between fields of ±1 MV/cm": 7.78}, "with_the_ions_clamped": {"e33_C_per_m2": -0.59, "C33_GPa": 399}, "ions'_part_of_e33_C_per_m2": {"linear": 1.97, "between strains of ±0.5%": 1.97}}}}, "changes": {"from": "AlN with La on 16.7% of the cation sites, stress-free", "the wurtzite phase's static permittivity along c": {"r²SCAN+rVV10": -0.1, "r²SCAN": -0.11, "PBEsol": -0.08, "LDA": -0.06, "HSE06": -0.11, "methods_agree_on_the_sign": "yes"}, "the wurtzite phase's e33, in C/m²": {"r²SCAN+rVV10": 0.21, "r²SCAN": 0.23, "PBEsol": 0.17, "LDA": 0.16, "HSE06": 0.2, "methods_agree_on_the_sign": "yes"}, "the wurtzite phase's d33 with its plane clamped, in pm/V": {"r²SCAN+rVV10": 0.81, "r²SCAN": 0.88, "PBEsol": 0.68, "LDA": 0.63, "HSE06": 0.8, "methods_agree_on_the_sign": "yes"}, "the wurtzite phase's thickness coupling kt², in %": {"r²SCAN+rVV10": 1.5, "r²SCAN": 1.6, "PBEsol": 1.3, "LDA": 1.2, "HSE06": 1.5, "methods_agree_on_the_sign": "yes"}, "the wurtzite phase's C33, in GPa": {"r²SCAN+rVV10": -10, "r²SCAN": -10, "PBEsol": -5, "LDA": -5, "HSE06": -9, "methods_agree_on_the_sign": "yes"}}, "r²SCAN+rVV10_structure_of_the_wurtzite_phase": {"cell_A": [[9.739, 0.0, 0.0], [0.0, 11.246, 0.0], [0.0, 0.0, 10.361]], "fractional_positions": {"Al": "0.0062 0.9947 0.9917; 0.1588 0.2459 0.9961; 0.9911 0.1611 0.2379; 0.1602 0.4006 0.2433; 0.9934 0.9925 0.5068; 0.1650 0.2599 0.4907; 0.0057 0.1630 0.7487; 0.1630 0.4100 0.7479; 0.0076 0.4987 0.9929; 0.1510 0.7434 0.9855; 0.9919 0.6624 0.2450; 0.0022 0.4990 0.5055; 0.1524 0.7424 0.5231; 0.9965 0.6618 0.7529; 0.1667 0.9169 0.7640; 0.3436 0.0176 0.9945; 0.4999 0.2685 0.9862; 0.3396 0.1909 0.2321; 0.4887 0.4218 0.2372; 0.4987 0.2699 0.5084; 0.3316 0.1742 0.7600; 0.4964 0.4195 0.7497; 0.3180 0.4842 0.9895; 0.5116 0.9224 0.2592; 0.3268 0.4932 0.5129; 0.3217 0.6581 0.7544; 0.4982 0.9189 0.7664; 0.8383 0.2581 0.9799; 0.6804 0.0058 0.5239; 0.8481 0.2508 0.5214; 0.6672 0.1810 0.7286; 0.8383 0.4187 0.7509; 0.6635 0.5011 0.9862; 0.8493 0.7380 0.9966; 0.6654 0.6695 0.2546; 0.8343 0.9008 0.2541; 0.6778 0.4943 0.5092; 0.8470 0.7409 0.4960; 0.6757 0.6620 0.7551; 0.8466 0.9043 0.7446", "La": "0.1730 0.9276 0.2377; 0.3219 0.0243 0.5056; 0.4987 0.7401 0.0060; 0.3008 0.6440 0.2599; 0.5172 0.7544 0.5045; 0.6976 0.0171 0.9875; 0.6537 0.1517 0.2726; 0.8187 0.4241 0.2425", "N": "0.9660 0.0042 0.1740; 0.1563 0.2380 0.1834; 0.0024 0.1607 0.4358; 0.1612 0.4196 0.4351; 0.0035 0.9998 0.6915; 0.1684 0.2455 0.6808; 0.0006 0.1593 0.9322; 0.1563 0.4033 0.9312; 0.0253 0.5062 0.1791; 0.1280 0.7469 0.1624; 0.0050 0.6584 0.4363; 0.1396 0.8953 0.4606; 0.0042 0.4999 0.6915; 0.1584 0.7512 0.7086; 0.9990 0.6549 0.9323; 0.1770 0.9203 0.9538; 0.3808 0.0305 0.1832; 0.4967 0.2707 0.1680; 0.3404 0.2145 0.4162; 0.5064 0.4291 0.4372; 0.3325 0.0040 0.7260; 0.4879 0.2566 0.6901; 0.3309 0.1809 0.9415; 0.4936 0.4295 0.9297; 0.3189 0.4602 0.1710; 0.5013 0.7596 0.2501; 0.3095 0.6554 0.4871; 0.5271 0.9559 0.4363; 0.3280 0.4911 0.6954; 0.4974 0.7456 0.7390; 0.2976 0.6441 0.9384; 0.4915 0.9340 0.9401; 0.6763 0.9633 0.1982; 0.8425 0.2362 0.1610; 0.6739 0.1769 0.5050; 0.8412 0.4091 0.4710; 0.6735 0.9934 0.7076; 0.8495 0.2534 0.7025; 0.6640 0.2109 0.9120; 0.8379 0.4226 0.9432; 0.6200 0.5279 0.1654; 0.8305 0.7383 0.1873; 0.7063 0.6421 0.4294; 0.8323 0.9117 0.4474; 0.6657 0.4980 0.6932; 0.8346 0.7426 0.6803; 0.7004 0.6549 0.9293; 0.8762 0.8891 0.9213"}}, "run_times": ["one phase's search with PET-MAD, and its r²SCAN+rVV10 relaxations in our DFT code, 2 runs (96 atoms): 117 to 173 s each on 8 vCPUs (AMD EPYC).", "r²SCAN+rVV10 relaxations and responses to fields and strains, for 1 phase, in our DFT code (96 atoms): 1,038 s on 16 vCPUs (Intel Xeon).", "the phases relaxed again in r²SCAN, in our DFT code, with steps from PET-MAD (96 atoms): 30 s on 8 vCPUs (AMD EPYC).", "r²SCAN relaxations and responses to fields and strains, for 1 phase, in our DFT code (96 atoms): 1,391 s on 16 vCPUs (Intel Xeon).", "the phases relaxed again in PBEsol, in our DFT code, with steps from PET-MAD (96 atoms): 45 s on 8 vCPUs (Intel Xeon).", "PBEsol relaxations and responses to fields and strains, for 1 phase, in our DFT code (96 atoms): 2,006 s on 16 vCPUs (Intel Xeon).", "the phases relaxed again in LDA, in our DFT code, with steps from PET-MAD (96 atoms): 44 s on 8 vCPUs (Intel Xeon).", "LDA relaxations and responses to fields and strains, for 1 phase, in our DFT code (96 atoms): 1,161 s on 16 vCPUs (Intel Xeon).", "HSE06 relaxations and responses to fields and strains, for 1 phase, in our DFT code (96 atoms): 145 s on one H100."]}